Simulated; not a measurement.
{"title": "Selective deposition: TaCl₅ [tantalum pentachloride] on a layer of the inhibitor aniline on bare W(110)", "layer": {"each_molecule_binds_by": "aniline → C₆H₆N* + ½ H₂", "molecules_in_the_full_cell": 4, "molecules_per_nm2": 2.7, "note": "The layer is taken as given here, whether or not it would form and last at a process's temperature."}, "notation": "A star marks what is bound to the surface, and an inhibitor's group is written as its formula in square brackets.", "series": [{"series": "Selective deposition: TaCl₅ [tantalum pentachloride] on a layer of aniline on each surface", "what_changes": "the surface"}, {"series": "Selective deposition: each precursor on a layer of aniline on bare W(110)", "what_changes": "the precursor"}, {"series": "Selective deposition: TaCl₅ [tantalum pentachloride] on a layer of each inhibitor on bare W(110)", "what_changes": "the inhibitor"}], "method": {"slab": "The slab was cut from the bulk crystal, with 4 atomic layers. The lowest 2 are held at the bulk's places. Its pattern was then repeated in a wider cell. Learned potentials proposed the layer's packing. For this record DFT relaxed all but the 42 held atoms of the slab's 136 (W₈₄C₂₄H₂₄N₄), in a periodic cell of 12.94 by 12.94 Å at 118° (1.48 nm²) that is 27.5 Å high. Those atoms and that height are the full layer's.", "dft": "Plane-wave PAW DFT, with a cutoff of 510 eV (around which the plane waves fade out), a 2×2 mesh of k-points shifted from Γ by 0.5 and 0.5 of a step, Gaussian smearing of 0.2 eV and a dipole correction. Each gas is one molecule in a box, at the same cutoff. Structures were converged on r²SCAN+rVV10's own forces, to 0.05 eV/Å, or at worst 0.1, unless a doubt says otherwise, by our optimiser, in which a learned potential only chooses the next point. Each energy is then a single point with a search for lower electronic states, magnetic ones included. The values in optB88-vdW and rev-vdW-DF2 are such single points on r²SCAN+rVV10's structures, and not those methods' own minima or saddles.", "search": "The structures were proposed by the potential PET-MAD (PET-MAD-S 1.6, learned from r²SCAN without spin), with D3(BJ) added. For binding, the whole precursor was dropped on the layer from up to 32 starts, and the lowest were briefly annealed with the layer. A reaction's own start counts as bound too, unless the potential's way in to it has a hump that would hinder it. A lower start behind such a hump is noted, or listed as a reaction if it binds by over 1.8 eV. Each search's energies count from the lowest, in DFT, of a few forms of the layer alone, among them any lower one that it had itself made. These reactions were searched, unless a note says otherwise: the sort that is fastest on the clean face and up to two others, at the roomiest places that the layer leaves, and the likeliest of a few sorts of attack on the inhibitor. For each, the precursor was lowered into the layer from up to 32 starts, held with its bonds half made, and annealed. The lowest structures were climbed to saddles, or scanned along those bonds. Where the top was low, the precursor was also drawn back out by stages, to look for a higher point on its way in. DFT then converged the best path's top and its products, but didn't follow the path between them. A saddle has a negative curvature in DFT along the reacting bonds, and may have soft unstable motions besides. Where none was reached, the top is a structure that springs held, without the springs' energy, which can lie above or below the true saddle. Where the way in has a top too, the values are for the one whose free energy at 500 K is estimated to be higher, and each rate takes whichever is higher by its own method and temperature. A second learned potential also annealed some of the best structures, and its structure is used where DFT found that clearly lower. A lower pose or path, or another reaction altogether, may exist.", "states": "All of these are r²SCAN+rVV10's, unless a key names another method. An atom's number is its place in the cell, and a bonded neighbour is any atom within about 1.3 times the sum of the covalent radii, which at a saddle can be a mere contact. Energies count from the surface before the step, with any arriving gas far away. Atoms' moments are Hirshfeld's. The dipole is the whole cell's, and is positive where its positive end is on top. The room above a site is the mean distance to the inhibitors' nearest heavy atom from points 1.5, 3 and 4.5 Å above it, each counted up to 6 Å. Positions are those of the precursor and the atoms that hold it, with the vacuum along +z.", "rates": "Rates are by transition-state theory, from each named method's energies on r²SCAN+rVV10's structures, with a value for each temperature. The spread is the range of the methods' logarithms. rev-vdW-DF2 and optB88-vdW are close kin, so their agreement shows little. Gases are ideal, with their translation, rigid rotation, symmetry number and spin. Vibrations from the clean face are r²SCAN+rVV10's harmonic ones for the same sort of state without the inhibitor, so they leave out any entropy that crowding takes. Estimated vibrations come from a rule of ours, which turns a gas's rigid motions into soft vibrations and is fitted to calculated ones, so their prefactors are only typical ones. On 919 calculated states, most of them outside that fit, it misses the free energy's thermal part by 12% on average (about 13-fold in a rate at 280 °C), and by far more with bulky ligands, so it's shifted to match a like calculated state where there is one. Every site is taken to cover 0.2 nm², to match the calculated one, to ignore its neighbours and to trap each molecule that strikes it while it's empty. Desorption follows from that by detailed balance. “At once” marks a constant over kT/h, about 10¹³ s⁻¹, where this theory fails and no spread is given. A reaction's rate is how fast an unreacted site is converted for good, if that were its only reaction. A product can fall back until its by-product leaves, or until a further step uses it up, which is assumed to take a second. Only the time that a site spends unreacted is counted, so a rate can exceed that step's. The rate includes the wait for a molecule, so it can't exceed the collisions, and methods that all reach that limit may still differ on the barrier. Tunnelling, other conformers and a weakly bound molecule's free gliding are left out, so the spread isn't the whole error. These are single steps on an ideal face, and not rates of growth."}, "known_errors": ["This method's transition states missed our check against measurements: r²SCAN+rVV10 put 18 of 19, mostly of small molecules on silicon and metals, lower against the gas than experiments do, and was off by 0.38 eV on average (76% of their mean size, or 3.7 decades in a rate at 250 °C), and rev-vdW-DF2 by 0.30 eV (59%). A second check judged r²SCAN+rVV10's mean errors by pass marks that we fixed beforehand. Its measurements are mostly of small molecules, and its desorptions mostly of weakly bound ones, near 200 K. The 55 free-energy barriers to desorption from metals were 22% off, mostly too high, which passes, but is no better than guessing one value for all (rev-vdW-DF2 was 30% off, mostly too low, and misses). Without Au and Ag r²SCAN+rVV10's error is 32%, which would miss. The 31 on bare oxides and graphite were 18% off, which passes (rev-vdW-DF2 was 29% off, and misses). The 20 prefactors of desorption were 1.5 decades off, mostly too high, which only just passes, but is no better than guessing one value for all. The 16 free-energy barriers to a first reaction on metals were 26% off, mostly too low, which misses (rev-vdW-DF2 was 26% off, mostly too low, and misses). The 14 free-energy barriers to a layer's decomposition on metals were 51% off, mostly too high, which misses, and is no better than guessing one value for all (rev-vdW-DF2 was 50% off, and misses). The worst was four times too high, in a perfect layer that left its fragments no free site, and 3 more layers gave no value. The 10 chances that a precursor reacts at a collision were 4.2 decades off, too high in 8, which misses, and is no better than guessing one value for all (rev-vdW-DF2 was 4.0 decades off, too high in 8, and misses). About half of those references are our estimates from the dose that saturates a face, whereas the calculation is for its best site. The 12 chances that H₂ or CH₄ reacts at a collision with a metal were 1.6 decades off, too high in 12, which passes (rev-vdW-DF2 was 1.0 decades off, too high in 10, and passes). The 43 full layers' densities were 27% off, which misses. On metals the outcome was right for 42 of 43 molecules that react on heating, and 18 of 27 that leave whole, which misses. Another 5 of its slowest cases hadn't ended. No rate was checked for a precursor of Mo, Ru or Hf, on a native oxide, or for any precursor on a layer.", "The layer is one packing in a small periodic cell, on an ideal slab, and a missing molecule repeats in every cell. A real layer has a range of gaps, and boundaries and dirt, and can spread aside to make room. A co-reactant can also change it, as by hydrolysing a silane's remaining ligands. So these numbers don't say whether a real film grows. No barrier in a layer has been checked against a measurement.", "Forty cases on layers were searched again, from another seed and with twice the effort. In r²SCAN+rVV10, 76 bound states moved by 0.06 eV on average (5% of the binding), and three were lower by 0.2 to 0.9 eV. 126 reactions' tops moved by 0.15 eV (13% of their mean distance from the gas's level): 12 were lower by 0.2 to 1.3 eV, and 14 higher by 0.2 to 1.0. So the fastest rate at 250 °C moved over a hundredfold on 17 of 75 faces. Both searches share their potentials and their rules for sites, and can miss the same path.", "Outside the rates, energies are electronic ones, extrapolated to no smearing, with no zero-point, thermal or entropy terms and no spin–orbit coupling. They hold for this slab and coverage, and the slab's size wasn't varied for this case.", "These are calculated steps on ideal slabs, and no forecast of whether or where a film grows, even where the methods agree. A rule that we built on such steps called 22 of 50 published cases of selective deposition rightly (44%), where always saying “no selectivity” gets 25."], "on_the_full_layer": {"the_layer_alone": {"room_above_the_roomiest_site_Å": 2.6, "work_function_eV": 3.13, "dipole_e_Å": 1.58}, "binding": {"value": {"quantity": "adsorption energy of the whole precursor, which is negative where it binds", "eV": {"r²SCAN+rVV10": -1.31, "optB88-vdW": -1.23, "rev-vdW-DF2": -1.05}, "agreement": "The slab's 3 methods with dispersion agree on the sign, and span 0.26 eV, or 20% of r²SCAN+rVV10's value."}, "held_by": "bonding of its Ta to an inhibitor's C and hydrogen bonding of its Cl to an inhibitor's H", "shortest_distances_Å": {"its Cl to an inhibitor's H": 2.25, "its Ta to an inhibitor's C": 2.38}, "height_of_its_Ta_above_the_undisturbed_layer's_highest_heavy_atom_Å": -0.1, "bader_charge_of_the_bound_molecule_e": -0.38}, "reactions": [{"sort": "a reaction in which its Ta–Cl bond parts", "equation": "TaCl₅ → TaCl₄* + Cl*, where the product has changes beyond this equation (1 more Cl parted from the Ta)"}, {"sort": "scission of its Ta–Cl bond", "equation": "TaCl₅ → TaCl₄* + Cl*", "outcome": "DFT converged a saddle. On the way in between the inhibitors, the potential found no hump that lay above both its own top of the reaction and a level 1.1 eV under the gas.", "doubts": ["Some of these results are doubtful; see the notes after them."], "values": [{"quantity": "energy of the saddle, from the layer and the gas apart", "eV": {"r²SCAN+rVV10": -1.23, "optB88-vdW": -1.1, "rev-vdW-DF2": -0.99}, "agreement": "The slab's 3 methods with dispersion agree on the sign, and span 0.24 eV, or 20% of r²SCAN+rVV10's value."}, {"quantity": "barrier, from the bound precursor to the saddle", "eV": {"r²SCAN+rVV10": 0.09, "optB88-vdW": 0.14, "rev-vdW-DF2": 0.07}, "agreement": "The slab's 3 methods with dispersion span 0.07 eV, about a value near zero."}, {"quantity": "that top less the same reaction's on the clean face, each from its own reactants apart, in its own cell and at its own best site, which needn't be the same one", "eV": {"r²SCAN+rVV10": 3.27, "optB88-vdW": 2.73, "rev-vdW-DF2": 2.99}, "agreement": "The slab's 3 methods with dispersion agree on the sign, and span 0.54 eV, or 17% of r²SCAN+rVV10's value."}, {"quantity": "reaction energy with all the products on the surface, from the layer and the gas apart", "eV": {"r²SCAN+rVV10": -1.36, "optB88-vdW": -1.23, "rev-vdW-DF2": -1.1}, "agreement": "The slab's 3 methods with dispersion agree on the sign, and span 0.26 eV, or 19% of r²SCAN+rVV10's value."}], "states": [{"state": "the reaction's top", "energy_eV": -1.23, "lengths_Å": {"Ta137–Cl139": 3.1, "Cl139–W76": 2.57}, "height_of_its_Ta_above_the_undisturbed_layer's_highest_heavy_atom_Å": -0.4, "bonded_neighbours_Å": {"W76": "Cl139 2.57, 10 W at 2.65 to 3.21", "Ta137": "C117 2.20, Cl140 2.28, Cl138 2.33, Cl142 2.35, Cl141 2.36", "Cl139": "W76 2.57, W77 2.77"}, "bader_charges_e": {"W76": 0.21, "Ta137": 2.38, "Cl139": -0.66}, "work_function_eV": 4.22, "dipole_e_Å": 0.68}, {"state": "the products on the surface", "energy_eV": -1.36, "lengths_Å": {"Ta137–Cl139": 4.28, "Cl139–W76": 2.48}, "height_of_its_Ta_above_the_undisturbed_layer's_highest_heavy_atom_Å": -0.5, "bonded_neighbours_Å": {"W76": "Cl139 2.48, 10 W at 2.64 to 3.18", "Ta137": "C112 2.13, C117 2.20, Cl140 2.32, Cl138 2.33, Cl141 2.42, Cl142 2.42", "Cl139": "W76 2.48, W77 2.56"}, "bader_charges_e": {"W76": 0.24, "Ta137": 2.34, "Cl139": -0.62}, "work_function_eV": 4.59, "dipole_e_Å": 0.38}], "notes_on_the_results": {"doubts": ["Its saddle wasn't followed down to the reactants and the products."]}}, {"sort": "an attack at the N that anchors the inhibitor, with a ligand going to the face's W", "equation": "[C₆H₆N]* + TaCl₅ → Cl* + [C₆H₆N]TaCl₄*", "outcome": "DFT converged a saddle. On the way in between the inhibitors, the potential found no hump that lay above both its own top of the reaction and a level 1.1 eV under the gas.", "doubts": ["Some of these results are doubtful; see the notes after them."], "values": [{"quantity": "energy of the saddle, from the layer and the gas apart", "eV": {"r²SCAN+rVV10": -1.11, "optB88-vdW": -0.97, "rev-vdW-DF2": -0.86}, "agreement": "The slab's 3 methods with dispersion agree on the sign, and span 0.25 eV, or 23% of r²SCAN+rVV10's value."}, {"quantity": "barrier, from the bound precursor to the saddle", "eV": {"r²SCAN+rVV10": 0.2, "optB88-vdW": 0.27, "rev-vdW-DF2": 0.19}, "agreement": "The slab's 3 methods with dispersion span 0.08 eV, or 40% of r²SCAN+rVV10's value."}, {"quantity": "reaction energy with all the products on the surface, from the layer and the gas apart", "eV": {"r²SCAN+rVV10": -1.45, "optB88-vdW": -1.18, "rev-vdW-DF2": -1.11}, "agreement": "The slab's 3 methods with dispersion agree on the sign, and span 0.34 eV, or 23% of r²SCAN+rVV10's value."}], "states": [{"state": "the reaction's top", "energy_eV": -1.11, "lengths_Å": {"Ta137–N111": 3.61, "Ta137–Cl138": 2.96, "Cl138–W73": 3.52, "N111–W73": 2.34}, "height_of_its_Ta_above_the_undisturbed_layer's_highest_heavy_atom_Å": -0.4, "bonded_neighbours_Å": {"W73": "N111 2.34, 10 W at 2.68 to 3.20", "N111": "H118 1.02, C112 1.45, W68 2.09, W73 2.34", "Ta137": "C117 2.21, Cl142 2.29, Cl141 2.34, Cl140 2.35, Cl139 2.36, Cl138 2.96", "Cl138": "W76 2.64, W77 2.80, Ta137 2.96"}, "bader_charges_e": {"W73": 0.29, "N111": -1.27, "Ta137": 2.38, "Cl138": -0.67}, "moments_muB": {"cell": 0.31, "W73": 0.0, "N111": 0.0, "Ta137": 0.25, "Cl138": 0.0}, "work_function_eV": 4.25, "dipole_e_Å": 0.66}, {"state": "the products on the surface", "energy_eV": -1.45, "lengths_Å": {"Ta137–N111": 2.22, "Ta137–Cl138": 4.08, "Cl138–W73": 3.24, "N111–W73": 3.47}, "height_of_its_Ta_above_the_undisturbed_layer's_highest_heavy_atom_Å": -0.6, "bonded_neighbours_Å": {"W73": "10 W at 2.61 to 3.13", "N111": "H118 1.02, C112 1.45, Ta137 2.22, W68 2.33", "Ta137": "C117 2.21, C112 2.46, N111 2.22, Cl141 2.33, Cl142 2.34, Cl140 2.36, Cl139 2.42", "Cl138": "W77 2.52, W76 2.56"}, "bader_charges_e": {"W73": 0.13, "N111": -1.23, "Ta137": 2.49, "Cl138": -0.64}, "work_function_eV": 4.49, "dipole_e_Å": 0.45}], "positions_Å": {"the reaction's top": "W68 5.00 2.16 12.63; W73 7.48 3.27 12.67; W76 10.28 1.72 12.64; W77 10.00 4.39 12.77; N111 6.26 2.11 14.30; C112 6.57 0.71 14.52; C117 7.99 0.42 14.94; H118 6.07 2.63 15.16; Ta137 8.48 1.14 16.97; Cl138 10.02 2.77 15.05; Cl139 6.67 2.64 17.23; Cl140 10.36 -0.25 17.12; Cl141 9.68 2.66 18.28; Cl142 7.24 -0.46 18.04"}, "notes_on_the_results": {"doubts": ["Its saddle wasn't followed down to the reactants and the products."]}}], "rates": {"celsius": [250, 400, 550], "gas_pressure_Pa": 10, "log10_collisions_with_a_site_per_second": [4.1, 4.0, 4.0], "the_whole_molecule": {"vibrations": "estimated", "entropy_of_adsorption_J_per_mol_K_at_400_C_and_1_bar": -192, "desorption": {"log10_prefactor_per_second_at_400_C": 17.8, "arrhenius_activation_energy_eV_at_400_C": {"r²SCAN+rVV10": 1.17, "rev-vdW-DF2": 0.91, "optB88-vdW": 1.09}, "log10_rate_constant_per_second": {"r²SCAN+rVV10": [6.5, 9.1, 10.6], "rev-vdW-DF2": [9.0, 11.0, 12.2], "optB88-vdW": [7.3, 9.6, 11.1], "spread": [2.5, 1.9, 1.6]}}, "log10_share_of_sites_taken_if_it_did_not_react": {"r²SCAN+rVV10": [-2.4, -5.0, -6.7], "rev-vdW-DF2": [-4.9, -7.0, -8.2], "optB88-vdW": [-3.2, -5.6, -7.1], "spread": [2.5, 2.0, 1.5]}}, "reactions": [{"equation": "TaCl₅ → TaCl₄* + Cl*, where the product has changes beyond this equation (1 more Cl parted from the Ta)"}, {"equation": "TaCl₅ → TaCl₄* + Cl*", "note": "By r²SCAN+rVV10 at 250 °C its product mostly falls back, so its rate rests on the assumed further step, and would be higher if that is quicker.", "vibrations": "estimated", "over_its_transition_state_from_the_bound_molecule": {"log10_prefactor_per_second_at_400_C": 13.2, "log10_rate_constant_per_second": {"r²SCAN+rVV10": [11.8, 12.1, 12.3], "rev-vdW-DF2": [12.0, 12.3, 12.5], "optB88-vdW": [11.3, 11.7, 12.0], "spread": [0.7, 0.6, 0.5]}}, "log10_rate_per_site_per_second_if_it_were_the_only_reaction": {"r²SCAN+rVV10": [-1.9, -4.7, -6.3], "rev-vdW-DF2": [-4.4, -6.6, -7.9], "optB88-vdW": [-3.2, -5.6, -7.1], "spread": [2.5, 1.9, 1.6]}}, {"equation": "[C₆H₆N]* + TaCl₅ → Cl* + [C₆H₆N]TaCl₄*, where the inhibitor's group is in square brackets", "note": "By r²SCAN+rVV10 at 250 °C its product mostly falls back, so its rate rests on the assumed further step, and would be higher if that is quicker.", "vibrations": "estimated", "over_its_transition_state_from_the_bound_molecule": {"log10_prefactor_per_second_at_400_C": 13.2, "arrhenius_activation_energy_eV_at_400_C": {"r²SCAN+rVV10": 0.26, "rev-vdW-DF2": 0.25, "optB88-vdW": 0.32}, "log10_rate_constant_per_second": {"r²SCAN+rVV10": [10.7, 11.3, 11.6], "rev-vdW-DF2": [10.8, 11.3, 11.7], "optB88-vdW": [10.1, 10.8, 11.2], "spread": [0.7, 0.5, 0.5]}}, "log10_reverse_rate_constant_per_second": {"r²SCAN+rVV10": [9.4, 10.2, 10.8], "rev-vdW-DF2": [10.3, 10.9, 11.3], "optB88-vdW": [10.7, 11.2, 11.6], "spread": [1.3, 1.0, 0.8]}, "log10_rate_of_first_reaching_its_product_per_site_per_second": {"r²SCAN+rVV10": [4.1, 4.0, 3.9], "rev-vdW-DF2": [4.1, 3.9, 3.3], "optB88-vdW": [4.1, 4.0, 3.7], "spread": [0.0, 0.1, 0.6]}, "log10_rate_per_site_per_second_if_it_were_the_only_reaction": {"r²SCAN+rVV10": [-1.1, -4.0, -5.8], "rev-vdW-DF2": [-4.4, -6.6, -7.9], "optB88-vdW": [-3.7, -6.0, -7.5], "spread": [3.3, 2.6, 2.1]}}]}}, "on_the_layer_with_one_molecule_missing": {"the_layer_alone": {"room_above_the_roomiest_site_Å": 4.0, "work_function_eV": 3.25, "dipole_e_Å": 1.47}, "binding": {"value": {"quantity": "adsorption energy of the whole precursor, which is negative where it binds", "eV": {"r²SCAN+rVV10": -3.8, "optB88-vdW": -3.29, "rev-vdW-DF2": -3.35}, "agreement": "The slab's 3 methods with dispersion agree on the sign, and span 0.51 eV, or 13% of r²SCAN+rVV10's value."}, "held_by": "bonding of its Ta to the face's W, bonding of its Cl to the face's W and hydrogen bonding of its Cl to an inhibitor's H", "shortest_distances_Å": {"its Cl to the face's W": 2.51, "its Ta to the face's W": 2.72}, "height_of_its_Ta_above_the_undisturbed_layer's_highest_heavy_atom_Å": 0.1, "bader_charge_of_the_bound_molecule_e": -1.49}, "reactions": [{"sort": "a reaction in which its Ta–Cl bond parts", "equation": "TaCl₅ → TaCl₄* + Cl*", "outcome": "DFT converged a saddle, which in the learned potential leads from the whole precursor to the products. On the way in between the inhibitors, the potential found no hump that lay above both its own top of the reaction and a level 1.1 eV under the gas.", "values": [{"quantity": "energy of the saddle, from the layer and the gas apart", "eV": {"r²SCAN+rVV10": -3.28, "optB88-vdW": -2.69, "rev-vdW-DF2": -2.78}, "agreement": "The slab's 3 methods with dispersion agree on the sign, and span 0.59 eV, or 18% of r²SCAN+rVV10's value."}, {"quantity": "barrier, from the bound precursor to the saddle", "eV": {"r²SCAN+rVV10": 0.52, "optB88-vdW": 0.6, "rev-vdW-DF2": 0.57}, "agreement": "The slab's 3 methods with dispersion span 0.08 eV, or 15% of r²SCAN+rVV10's value."}, {"quantity": "reaction energy with all the products on the surface, from the layer and the gas apart", "eV": {"r²SCAN+rVV10": -3.39, "optB88-vdW": -2.66, "rev-vdW-DF2": -2.8}, "agreement": "The slab's 3 methods with dispersion agree on the sign, and span 0.73 eV, or 22% of r²SCAN+rVV10's value."}], "states": [{"state": "the reaction's top", "energy_eV": -3.28, "lengths_Å": {"Ta124–Cl129": 2.72, "Ta124–W76": 3.17, "Cl129–W78": 2.43}, "height_of_its_Ta_above_the_undisturbed_layer's_highest_heavy_atom_Å": 0.0, "bonded_neighbours_Å": {"W76": "Cl126 2.47, 10 W at 2.65 to 3.34, Ta124 3.17", "W78": "Cl129 2.43, 10 W at 2.62 to 3.22", "Ta124": "Cl128 2.42, Cl125 2.44, Cl126 2.46, Cl127 2.48, Cl129 2.72, W77 2.75, W81 2.93, W82 3.10, W76 3.17", "Cl129": "W78 2.43, W77 2.49, W74 2.82, Ta124 2.72"}, "bader_charges_e": {"W76": 0.29, "W78": 0.15, "Ta124": 1.75, "Cl129": -0.64}, "work_function_eV": 4.4, "dipole_e_Å": 0.53}, {"state": "the products on the surface", "energy_eV": -3.39, "lengths_Å": {"Ta124–Cl129": 3.26, "Ta124–W76": 3.08, "Cl129–W78": 2.4}, "height_of_its_Ta_above_the_undisturbed_layer's_highest_heavy_atom_Å": -0.1, "bonded_neighbours_Å": {"W76": "Cl126 2.49, 10 W at 2.67 to 3.35, Ta124 3.08", "W78": "Cl129 2.40, 10 W at 2.61 to 3.19", "Ta124": "Cl128 2.41, Cl125 2.42, Cl126 2.43, Cl127 2.49, W77 2.77, W81 2.84, W76 3.08, W82 3.10", "Cl129": "W78 2.40, W74 2.53, W77 2.59"}, "bader_charges_e": {"W76": 0.27, "W78": 0.17, "Ta124": 1.71, "Cl129": -0.63}, "work_function_eV": 4.3, "dipole_e_Å": 0.61}], "positions_Å": {"the reaction's top": "W74 7.30 6.02 12.75; W76 10.29 1.76 12.83; W77 9.99 4.38 12.63; W78 9.88 7.18 12.58; W82 12.51 5.46 12.71; Ta124 11.23 3.84 15.03; Cl125 9.85 4.19 17.02; Cl126 10.26 1.60 15.30; Cl127 12.50 5.97 15.22; Cl128 12.93 3.09 16.59; Cl129 9.45 5.85 14.57"}}], "not_searched": ["No further reaction was searched, since in the learned potential the precursor reacts freely with the face itself."], "note_on_the_rates": "The bound precursor hardly leaves at these temperatures, so its metal is taken up however slowly it then reacts.", "rates": {"celsius": [250, 400, 550], "gas_pressure_Pa": 10, "log10_collisions_with_a_site_per_second": [4.1, 4.0, 4.0], "the_whole_molecule": {"vibrations": "estimated", "entropy_of_adsorption_J_per_mol_K_at_400_C_and_1_bar": -192, "desorption": {"log10_prefactor_per_second_at_400_C": 17.8, "arrhenius_activation_energy_eV_at_400_C": {"r²SCAN+rVV10": 3.66, "rev-vdW-DF2": 3.21, "optB88-vdW": 3.14}, "log10_rate_constant_per_second": {"r²SCAN+rVV10": [-17.4, -9.6, -4.6], "rev-vdW-DF2": [-13.1, -6.2, -1.8], "optB88-vdW": [-12.5, -5.7, -1.4], "spread": [4.9, 3.9, 3.2]}}, "log10_share_of_sites_taken_if_it_did_not_react": {"r²SCAN+rVV10": [0.0, 0.0, 0.0], "rev-vdW-DF2": [0.0, 0.0, 0.0], "optB88-vdW": [0.0, 0.0, 0.0], "spread": [0.0, 0.0, 0.0]}}, "reactions": [{"equation": "TaCl₅ → TaCl₄* + Cl*", "note": "By r²SCAN+rVV10 at 250 °C its product mostly falls back, so its rate rests on the assumed further step, and would be higher if that is quicker, as when its parts move apart on the metal or one of them desorbs.", "vibrations": "from the clean face and estimated", "over_its_transition_state_from_the_bound_molecule": {"log10_prefactor_per_second_at_400_C": 13.2, "arrhenius_activation_energy_eV_at_400_C": {"r²SCAN+rVV10": 0.58, "rev-vdW-DF2": 0.63, "optB88-vdW": 0.66}, "log10_rate_constant_per_second": {"r²SCAN+rVV10": [7.6, 8.9, 9.7], "rev-vdW-DF2": [7.2, 8.5, 9.4], "optB88-vdW": [6.9, 8.3, 9.2], "spread": [0.7, 0.6, 0.5]}}, "log10_reverse_rate_constant_per_second": {"r²SCAN+rVV10": [11.6, 12.0, 12.2], "rev-vdW-DF2": [12.5, 12.7, 12.8], "optB88-vdW": [13.0, 13.0, 13.0], "spread": [1.4, 1.0, 0.8]}, "log10_rate_of_first_reaching_its_product_per_site_per_second": {"r²SCAN+rVV10": [4.1, 4.0, 4.0], "rev-vdW-DF2": [4.1, 4.0, 4.0], "optB88-vdW": [4.1, 4.0, 4.0], "spread": [0.0, 0.0, 0.0]}, "log10_rate_per_site_per_second": {"r²SCAN+rVV10": [-4.0, -3.1, -2.5], "rev-vdW-DF2": [-5.3, -4.1, -3.4], "optB88-vdW": [-6.0, -4.7, -3.8], "spread": [2.0, 1.6, 1.3]}}]}}, "run_times": ["annealing of the layer with the learned potential PET-MAD and D3(BJ), 2 runs (123 to 136 atoms): 211 to 296 s each on 16 vCPUs (AMD EPYC, Intel Xeon).", "search for the precursor's poses on the layer with the learned potential PET-MAD and D3(BJ), 2 runs (129 to 142 atoms): 462 to 779 s each on 16 vCPUs (AMD EPYC, Intel Xeon).", "search for the precursor's reaction in the layer with the learned potential PET-MAD and D3(BJ), 4 runs (129 to 142 atoms): 1,060 to 2,289 s each on 16 vCPUs (Intel Xeon).", "r²SCAN+rVV10 relaxation of a molecule in the DFT code, with the learned potential PET-MAD choosing the steps (6 atoms): 21 s on 8 vCPUs (AMD EPYC).", "r²SCAN+rVV10 single point of a molecule in the DFT code, with a search for lower electronic states (6 atoms): 31 s on 8 vCPUs (AMD EPYC).", "r²SCAN+rVV10 relaxation, with the learned potential PET-MAD choosing the steps, 14 runs (123 to 142 atoms): 40 to 1,542 s each on 16 vCPUs (AMD EPYC, Intel Xeon).", "anneals by molecular dynamics, and relaxations with a learned potential, and not DFT, 7 runs (129 to 142 atoms): 59 to 152 s each on one shared H100.", "r²SCAN+rVV10 single point, with a search for lower electronic states, 12 runs (123 to 142 atoms): 584 to 2,721 s each on 16 vCPUs (AMD EPYC, Intel Xeon).", "r²SCAN+rVV10 held relaxation, with the learned potential PET-MAD choosing the steps (142 atoms): 581 s on 16 vCPUs (Intel Xeon).", "r²SCAN+rVV10 held relaxation, with the learned potential PET-MAD choosing the steps (142 atoms): 482 s on 32 vCPUs (AMD EPYC).", "r²SCAN+rVV10 single point, with a search for lower electronic states (142 atoms): 332 s on 32 vCPUs (AMD EPYC).", "r²SCAN+rVV10 search for a saddle in the DFT code, with the learned potential PET-MAD choosing the steps, 4 runs (129 to 142 atoms): 511 to 1,790 s each on 16 vCPUs (AMD EPYC, Intel Xeon).", "rev-vdW-DF2 single point, with a search for lower electronic states, 10 runs (123 to 142 atoms): 414 to 2,125 s each on 16 vCPUs (AMD EPYC, Intel Xeon).", "optB88-vdW single point, with a search for lower electronic states, 10 runs (123 to 142 atoms): 458 to 1,740 s each on 16 vCPUs (AMD EPYC, Intel Xeon).", "rev-vdW-DF2 single point of a molecule in the DFT code, with a search for lower electronic states (6 atoms): 30 s on 8 vCPUs (Intel Xeon).", "optB88-vdW single point of a molecule in the DFT code, with a search for lower electronic states (6 atoms): 28 s on 8 vCPUs (Intel Xeon).", "rev-vdW-DF2 single point, with a search for lower electronic states, 2 runs (142 atoms): 200 to 458 s each on 32 vCPUs (AMD EPYC, Intel Xeon).", "optB88-vdW single point, with a search for lower electronic states, 2 runs (142 atoms): 264 to 609 s each on 32 vCPUs (AMD EPYC, Intel Xeon)."]}